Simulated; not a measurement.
{"formula": "Ba2GdNpO6", "space_group": "Fm-3m", "property": "relaxed structure and formation energy", "method": {"name": "r²SCAN+U (U = 1 eV on Np)", "program": "dft", "known_error": "On 18 oxides and halides of Np and Pu in our tests, each left out of the fit of its elements' energies, it missed measured formation enthalpies by 0.04 eV per atom on average, but, partly against estimated enthalpies, it put some halides 0.05 to 0.27 too low."}, "notes": ["A learned potential took the relaxation's first steps, and DFT finished it. No distortion of lower symmetry was looked for, except any that an order of spins or orbitals brings, so the crystal may be unstable against one.", "The values with spin–orbit coupling rest on a further run, with no atom moved and the spins started along c. All the others leave it out.", "The hull is built from a list of measured and predicted phases of these elements, in the same method. Most of those were relaxed by a learned potential and then loosely by DFT, which in a few left the potential's cell as it was.", "The energies of the metals with a U, and of O₂, F₂ and Cl₂, each have a shift that is fitted to measured formation enthalpies.", "The formation energy is relative to bcc Ba, ferromagnetic hcp Gd, Np's fitted energy and O₂'s fitted energy.", "Our list of phases has no other structure of this formula, so none was compared.", "The moments on neptunium are the spins alone, without the orbital moment, which opposes the spin and is usually as large or larger. The real moments on neptunium, and their order, may be quite different, or they may vanish.", "Neptunium has no stable isotope, so this crystal is radioactive.", "The formation energy isn't corrected for spin–orbit coupling.", "In our tests on NpO₂ and PuO₂, the gap in r²SCAN+U was 0.9 to 1.4 eV too narrow (against the measured gaps in McCleskey et al., J. Appl. Phys. 113, 013515, 2013).", "With spin–orbit coupling a gap in r²SCAN+U is usually too narrow, so it needn't be nearer the real one than the gap without.", "r²SCAN+U can choose the wrong magnetic order, or give one to a crystal that really has none."], "caution": "Some of these results are doubtful; see the notes after them.", "structure": {"cell": {"a": 8.784}, "sites": [["Ba", "8c", 0.25, 0.25, 0.25], ["Gd", "4a", 0, 0, 0], ["Np", "4b", 0.5, 0.5, 0.5], ["O", "24e", 0.2571, 0, 0]], "relaxed_in": "r²SCAN+U (U = 1 eV on Np)", "before_relaxation": {"source": "a guess, made by putting other elements into another crystal's structure, and relaxing or resizing it with learned potentials", "space_group": "Fm-3m", "cell": {"a": 8.754}, "sites": [["Ba", "8c", 0.25, 0.25, 0.25], ["Gd", "4a", 0, 0, 0], ["Np", "4b", 0.5, 0.5, 0.5], ["O", "24e", 0.2578, 0, 0]]}}, "values": {"formation_energy_eV_per_atom": -3.406, "energy_above_hull_meV_per_atom": 3, "band_gap_eV": 1.57, "gap_is_direct": true, "least_direct_gap_eV": 1.57, "density_g_per_cm3": 7.5, "volume_Å3_per_atom": 16.94, "magnetic_order": "ferromagnetic", "kind_of_order_is_decided_in_this_method": false, "net_moment_μB_per_formula_unit": 9.0, "band_gap_with_spin_orbit_eV": 1.36, "dimensions_of_bonding": 3, "is_polar": false, "nearest_neighbours_Å": {"Np–O": 2.13, "Gd–O": 2.26, "Ba–O": 3.11}, "neighbours": {"Ba": "12 O at 3.11 Å [BaO₁₂ cuboctahedron]", "Gd": "6 O at 2.26 Å [GdO₆ octahedron]", "Np": "6 O at 2.13 Å [NpO₆ octahedron]", "O": "1 Np at 2.13 Å, 1 Gd at 2.26 Å and 4 Ba at 3.11 Å"}, "shortest_distances_of_other_pairs_Å": {"Ba–Gd": 3.8, "Ba–Np": 3.8}, "lowest_mixture_of_other_formulas": [{"formula": "Ba3NpO6", "space_group": "P2_1/c", "share_of_atoms": 0.5, "formation_energy_eV_per_atom": -3.19, "structure_is_from": "our own calculations"}, {"formula": "Gd2O3", "space_group": "Ia-3", "share_of_atoms": 0.25, "formation_energy_eV_per_atom": -3.81, "structure_is_from": "the Materials Project"}, {"formula": "BaNpO3", "space_group": "Pnma", "share_of_atoms": 0.25, "formation_energy_eV_per_atom": -3.444, "structure_is_by_analogy": true}], "energy_above_that_mixture_meV_per_atom": 3}, "notes_on_the_results": {"notes": ["Through its 12 O, Ba shares faces with 6 Ba, 4 Gd and 4 Np, and corners with 12 Ba. Through its 6 O, Gd shares faces with 8 Ba, and corners with 6 Np. Through its 6 O, Np shares faces with 8 Ba, and corners with 6 Gd.", "The relaxed crystal is itself among the listed phases, one built by analogy with a form of Ba₂GdUO₆.", "The magnetic order is undecided, since the lowest states are too close to rank with confidence.", "The gap depends on the order: in r²SCAN+U and on the same k-points, another state, with opposed spins and no net moment, has a gap that is 0.21 eV wider.", "An order of the f orbitals strains the crystal by up to 0.3% and shifts atoms by up to 0.04 Å, which is averaged out in the structure that is given.", "Occupations of the f shells' natural orbitals, out of 1 for each spin, with U = 1 eV on Np: Np, majority 1.00, 0.99, 0.29 × 2, 0.19, 0.09 × 2 and minority 0.18 × 3, 0.08 × 2, 0.06, 0.00. These 5f orbitals are found without spin–orbit coupling, which would mix them, so the real states are combinations of them.", "The electrons with a U may settle in several states, and this is the lowest that a search found in this cell. The orbitals with a U have less symmetry than the starting structure, and the atoms were free to follow.", "The band gap is direct, at L. Both edges of the gap belong to the majority spin."]}, "run_times": {"relaxation_and_ground_state": ["The learned potential PET-OMat, first guess at the structure, which DFT may not use (10 atoms): 7 s on 4 vCPUs (Intel Xeon).", "r²SCAN+U single point, 14 runs (spin-polarised): from 17 s (10 atoms, 4×4×4 k-mesh) to 72 s (20 atoms, 32 k-points, light settings) on 4 vCPUs, summing to 9.1 min.", "r²SCAN+U single point, 2 runs (spin-polarised): 42 s (40 atoms, 16 k-points, light settings) and 78 s (20 atoms, 256 k-points) on 16 vCPUs (Intel Xeon).", "r²SCAN+U search for the lowest filling of the orbitals, 3 runs (10 atoms, 16 k-points, spin-polarised, light settings): 11 to 79 s each on 4 vCPUs, summing to 2.5 min.", "r²SCAN+U relaxation, 3 runs (10 atoms, 4×4×4 k-mesh, spin-polarised): from 79 s to 94 s (both of those: 6 steps) on 4 vCPUs (Intel Xeon), summing to 4.4 min.", "r²SCAN+U relaxation, 4 runs (spin-polarised): from 21 s (10 atoms, 6×6×6 k-mesh, 2 steps) to 11 min (40 atoms, 128 k-points, 4 steps) on 16 vCPUs (Intel Xeon), summing to 14 min.", "r²SCAN+U single point with band energies, 3 runs (10 atoms, 8×8×8 k-mesh, spin-polarised): from 17 s (bands at 12 k-points) to 32 s (bands at 61 k-points) on 16 vCPUs, summing to 73 s.", "r²SCAN+U single point with band energies (10 atoms, 50 k-points, bands at 12 k-points, spin-polarised): 36 s on 4 vCPUs (Intel Xeon).", "r²SCAN+U+SOC single point with band energies (10 atoms, 50 k-points, bands at 12 k-points): 7.1 min on 4 vCPUs (Intel Xeon).", "r²SCAN+U+SOC single point with band energies (10 atoms, 50 k-points, with a search for the band edges over many further k-points): 98 s on 16 vCPUs (AMD EPYC).", "Together these used 6.6 vCPU-hours."]}}